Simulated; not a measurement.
{"defect": "a dangling bond on Si, backed by three O", "passivant": "OH", "place": "4.3 Å into the amorphous SiO₂ from interface 2, strained Si₀.₇₅Ge₀.₂₅(110) under SiO₂", "stack": "SiO₂ on strained Si₀.₇₅Ge₀.₂₅(110)", "series": ["one dangling bond's passivants (at H127, a dangling bond on Si, backed by three O) in a stack of SiO₂ on strained Si₀.₇₅Ge₀.₂₅(110), by the passivant", "OH on the dangling bonds in a stack of SiO₂ on strained Si₀.₇₅Ge₀.₂₅(110)", "OH, at the dangling bond that H127 leaves in a stack of SiO₂ on Si(110), and in stacks of the same bonding, by the channel's share of Ge"], "model": "The clean cell has 231 atoms and is 10.9 × 11.5 Å in the plane. It repeats 19 Å of Si₀.₇₅Ge₀.₂₅ and 12 Å of amorphous SiO₂, with no vacuum. In the plane the Si₀.₇₅Ge₀.₂₅ has r²SCAN's lattice constant of Si (a = 5.444 Å). The alloy has its share of Ge in each plane, at random, but its atoms that bond to the film's anions are all Si, and so are those that bear H. Its band edges are those of a 16-atom cell, which in r²SCAN lay within 0.06 eV (about 10% of the gap) of the mean of six random 64-atom ones. The film is one small, fully bonded network of about 2.3 g/cm³, which stands in for the glass. The channel's atoms with one, two and three bonds to O number 10, 1 and 0 at interface 1, and 10, 0 and 0 at interface 2. The cell has the bonds of a model of SiO₂ on Si(110). That is one of 48 networks that were annealed by switching bonds under a model of springs, with six H atoms on chosen sorts of site. The learned potential PET-MAD relaxed the lowest, and r²SCAN chose among eight for a low energy, a clean gap, a small field in the channel and a usual density. The cell was aged until 47 anneals and pushes with PET-MAD proposed nothing that r²SCAN put 0.01 eV lower. r²SCAN then relaxed its atoms and its period. A real interface has many local structures, and this is only one.", "method": "Plane-wave PAW DFT in our DFT code, with waves that fade out about a cutoff of 510 eV and end at 561, the one k-point (¼, ¼, ¼) and 0.01 eV of Gaussian smearing. The meta-GGA r²SCAN and the screened hybrid HSE06 each relaxed all the atoms, at a fixed lattice. The learned potential PET-MAD, which knows no charge, relaxed 22 starts of the bare defect and 50 with the passivant, and proposed their forms. Rough neutral single points, and then the relaxed states' orbitals, suggested which charges could be stable with the Fermi level between about -1.6 and 2.5 eV on HSE06's scale below. No charge past ±4 was tried, nor past ±2 in a cell that differs from the clean one only by an O atom or an added H. r²SCAN relaxed the likeliest forms, and any that were built by rule, with the charge +1, 0 or −1 when bare and 0 with the passivant. In each charge that the passivated one held, it also relaxed any new form among the lowest two that another learned potential found from those forms and 32 or more distortions. For the passivated defect that search had two rounds, whose starts and forms are counted together, repeats included. The second had more and other distortions, and handed up to twice as many forms to r²SCAN. HSE06 relaxed the lowest of them, and further starts. Each charge's lowest state was then solved again with a free spin and a search for lower electronic states. A charge counts only if it stays at the defect, and its periodic images are removed by this study's own solution of Komsa and Pasquarello's model for layered dielectrics. The single points are only of the charges that HSE06 holds. So small a cell can't show a shallow level. A layer's band edges are calculated apart, in the same functional on a k-mesh, and lined up by the potential at its inner atoms. They are the bulk material's, and lack a thin layer's confinement, though a monolayer's are those of the lone sheet. A crystal's have r²SCAN's shift from spin–orbit coupling, which nothing else has, and a glass's lie in the tails of its bands. No energy has vibrations or temperature.", "known_errors": "Against 10 measured activation energies of H₂'s reaction with dangling bonds and of the H's loss, with zero-point terms, HSE06 was 0.35 eV off on average (16% of their size). That missed our marks, but beat predicting no change between like cases. The others' mean misses were: HISS 0.36 eV (17%), r²SCAN 0.39 eV (18%). At the Si and Ge of a channel, its barriers counted from H₂ in the gas were on average 0.33 eV too low (21%), and its energies to free an H atom 0.48 eV too high (18%). Some of the measured barriers count from H₂ dissolved in the oxide, which could move that first error by 0.1 eV (6%) either way. Those are all in Si, SiGe, SiC or SiO₂, and no other material's, passivant's or step's energy was checked. r²SCAN's anharmonic X–H stretches were on average 2.6% from 12 measured ones, some of them on free surfaces. That failed our check, as it did no better between like cases than predicting no change. Against 10 measured levels of dangling bonds at Si and SiC under SiO₂, HSE06 was 0.58 eV off on average (28% of the gap). That failed our check, as it did no better between like cases than predicting no change. On Si its +1/0 levels were on average 0.31 eV too low (28%), and its 0/−1 levels 0.13 eV too high (12%). On SiC those of a C adatom over a second-layer C, which may not be the measured centre, were 2.01 eV too high (62%). Against 46 measured levels of main-group defects in bulk crystals, placed in the middle of such stacks' channels, HSE06 gave a value for 43, and was 0.13 eV off on average (7% of the gap). That missed our marks, but beat predicting no change between like cases. Against 24 measured levels of transition metals placed likewise, HSE06 was 0.18 eV off on average (13% of the gap). That passed our check. Against 9 measured levels in insulators, which are less surely assigned, HSE06 gave a value for 7, and was 0.54 eV off on average (8% of the insulator's calculated gap), mostly too low. That missed our marks, but beat predicting no change between like cases. Against 36 measured valence offsets at insulators, HSE06 was 0.73 eV off on average (36% of their size), mostly too low. That missed our marks, but beat predicting no change between like cases. HSE06's isotropic hyperfine couplings were a median of 22% from 9 measured ones. That missed our marks, but beat predicting no change between like cases. A 4×4 k-mesh moved r²SCAN's formation energies of seven defects by up to 0.03 eV (about 1%) in a stack on Si that is 12 Å wide, and a Si vacancy's by 0.18 eV (about 5%) in one of 11 Å. The search for forms had one round unless the method says two, and it can miss a lower one, above all in a glass. After one round, a harder search put some charge over 0.1 eV lower in r²SCAN in 18 of 70 random defects, by 0.55 eV on average (19% of those formation energies) and up to 1.3. After two, a third round did so in 8 of 50 others, by 0.47 eV on average (23% of those formation energies) and up to 1.0. A state with fewer than two unpaired electrons had our DFT code's light search for lower electronic states, and its standard one lowered none of 180 such states. In 139 defects, VASP's r²SCAN levels on the same structures differed by 0.02 eV on average (0.8% of the first layer's HSE06 gap). In 73 cases drawn at random, a wider search from another seed found a passivated form over 0.1 eV lower in r²SCAN for 21, by up to 3.44 eV (74% of its binding energy). In 69 cases, VASP's r²SCAN binding energy on the same structures differed by 0.03 eV on average (0.5%).", "notes": ["The stack was built round an H atom at this site, so a larger passivant may have less room than one that was there as the insulator grew.", "In each charge the search preferred forms in which the passivant stays as a cap on that atom. One with other bonds can be lower.", "Bare: In r²SCAN the search found a lower electronic state for charge −1, whose energy is given without a relaxation of its own.", "Bare: The defect may have further levels in its own layer's wider gap, since a charge whose orbital lies in the bands of Si₀.₇₅Ge₀.₂₅ can't be kept on it here.", "Bare: At a level outside the gap of Si₀.₇₅Ge₀.₂₅, one of the two charges would in time give its carrier to those bands. It stays at the defect here, since this thin cell's gap is wider or its own atoms hold it.", "With the passivant: No other charge was run, as no form had an orbital at the defect that could take one in that range. This cell can't show a shallow level.", "With the passivant: The defect may have further levels in its own layer's wider gap, since a charge whose orbital lies in the bands of Si₀.₇₅Ge₀.₂₅ can't be kept on it here.", "Bare: In a separate study of the same states, a cell of twice the area moved HSE06's level +1/0 by -0.12 eV (13% of the gap). So the levels aren't converged to better than that."], "conventions": "Edges, levels and orbitals count from each functional's own valence edge of Si₀.₇₅Ge₀.₂₅, where that layer comes nearest to the bare defect. A built-in field makes that edge vary with depth, which moves any energy that changes the charge. A binding energy is what it takes to remove the passivant, and a reaction energy is negative where passivation gives energy off. An energy at an edge or at mid-gap has the Fermi level there in Si₀.₇₅Ge₀.₂₅, and each defect in its lowest held charge. Atoms keep their numbers in the clean stack, added ones follow those, and z runs across the layers. Each near atom is at its periodic image nearest the defect, so a bond may cross the cell's edge. An IAO charge is an atom's charge in our DFT code's intrinsic atomic orbitals.", "band_edges_eV": {"HSE06": {"Si₀.₇₅Ge₀.₂₅": {"valence": 0.0, "conduction": 0.9}, "amorphous SiO₂": {"valence": -3.86, "conduction": 3.61}}, "HISS": {"Si₀.₇₅Ge₀.₂₅": {"valence": 0.0, "conduction": 1.16}, "amorphous SiO₂": {"valence": -4.38, "conduction": 4.16}}, "TASK": {"Si₀.₇₅Ge₀.₂₅": {"valence": 0.0, "conduction": 0.82}, "amorphous SiO₂": {"valence": -3.62, "conduction": 4.88}}, "r²SCAN": {"Si₀.₇₅Ge₀.₂₅": {"valence": 0.0, "conduction": 0.55}, "amorphous SiO₂": {"valence": -3.26, "conduction": 3.1}}, "G₀W₀ from HSE06, in the bulk crystal, on HSE06's scale, with no like correction to the defect's levels": {"known_error": "G₀W₀'s edges aren't shown to be better than the hybrids'. It has no vertex terms or vibrations, its gap of Si is 1.41 eV, or 26% over the 1.12 measured at room temperature, and a start from r²SCAN made seven crystals' gaps 6 to 15% narrower.", "Si₀.₇₅Ge₀.₂₅": {"valence": -0.55, "conduction": 0.61}}}, "binding_energy_eV": {"against a free OH radical": {"with both in charge 0": {"HSE06": 5.94, "HISS": 6.08, "r²SCAN": 6.02}, "at the valence edge": {"HSE06": 5.37, "HISS": 5.3, "r²SCAN": 5.73}, "at mid-gap": {"HSE06": 5.82, "HISS": 5.87, "r²SCAN": 6.0}, "at the conduction edge": {"HSE06": 5.94, "HISS": 6.08, "r²SCAN": 6.02}}}, "reaction_energy_at_mid-gap_eV": {"exchanging atoms with O₂ molecules and H₂ molecules": {"HSE06": -5.43, "HISS": -5.65, "r²SCAN": -5.55}, "from H₂O, giving off 1/2 H₂": {"HSE06": -2.81, "HISS": -2.89, "r²SCAN": -3.07}}, "effect on the gap of Si₀.₇₅Ge₀.₂₅": {"bare, it has a deep level in the gap; with the passivant, it is neutral across the gap": ["HSE06", "HISS", "r²SCAN"]}, "lowest_held_charges_as_the_Fermi_level_rises_through_that_gap": {"bare": {"HSE06": ["+1", "0"], "HISS": ["+1", "0"], "TASK": ["0"], "r²SCAN": ["+1", "0"]}, "passivated": {"HSE06": ["0"], "HISS": ["0"], "r²SCAN": ["0"]}}, "charge_transition_levels_eV": {"bare": {"0/−1": {"HSE06": 1.73, "HISS": 2.1, "TASK": 1.83, "r²SCAN": 1.35}}, "passivated": "No deep level was found."}, "agreement_of_the_functionals": {"spread_of_the_binding_energy_at_mid-gap": "0.18 eV, or 3% of HSE06's binding energy", "all_give_the_reaction_with_the_elements_one_sign": true, "all_give_one_effect_on_the_gap": true}, "bare_at_mid-gap_in_HSE06": [{"charge": "+1", "net_spin_moment_mu_B": 0, "atoms": [{"atom": "Si126", "bonds_angstrom": {"O208": 1.567, "O204": 1.585, "O172": 1.593, "O168": 1.815}, "bond_angles_degrees": [101.8, 105.2, 109.5, 112.2, 113.9, 114.4], "iao_charge": 1.84, "iao_charge_in_the_clean_stack": 1.58}], "new_bonds_angstrom": {"Si126–O168": 1.81}, "largest_move_of_a_host_atom_angstrom": {"within 5 Å": 1.83, "beyond": 0.72}, "included_correction_for_periodic_images_eV": 0.11}], "passivated_in_HSE06": [{"charge": "0", "net_spin_moment_mu_B": 0, "atoms": [{"atom": "O232", "bonds_angstrom": {"H233": 0.966, "Si126": 1.601}, "bond_angles_degrees": [119.8], "iao_charge": -0.86}, {"atom": "H233", "bonds_angstrom": {"O232": 0.966}, "iao_charge": 0.4}, {"atom": "Si126", "bonds_angstrom": {"O208": 1.593, "O232": 1.601, "O172": 1.614, "O204": 1.628}, "bond_angles_degrees": [107.0, 107.0, 109.8, 109.9, 111.3, 111.7], "iao_charge": 1.84, "iao_charge_in_the_clean_stack": 1.58}], "new_bonds_angstrom": {"Si126–O232": 1.6, "O232–H233": 0.97}, "largest_move_of_a_host_atom_angstrom": {"within 5 Å": 0.06, "beyond": 0.03}, "included_correction_for_periodic_images_eV": 0.0, "near_atoms_angstrom": {"O232": [-0.22, 0.26, -0.32], "H233": [0.28, 0.98, 0.08], "Si126": [-0.06, -1.23, 0.24], "O172": [0.66, -1.25, 1.68], "O204": [0.75, -2.19, -0.8], "O208": [-1.5, -1.89, 0.43], "O164": [1.28, 2.24, 0.9], "O194": [0.16, -1.0, -3.02], "Si139": [0.39, -2.42, -2.35], "Si143": [2.1, -1.31, 2.35], "O218": [-0.9, 2.3, 2.36], "O212": [3.03, -0.09, 1.82], "O206": [-1.52, 2.72, -1.72], "Si145": [0.62, 2.81, 2.28], "O190": [2.16, 0.68, -2.97], "Si132": [0.83, 0.25, -3.75], "Si149": [2.62, 2.88, 0.2], "O201": [3.25, 1.96, -0.97], "Si147": [-2.76, -2.85, 0.52], "O180": [-0.25, 1.43, -3.74], "O210": [-1.01, -3.24, -2.5]}}], "hydrogen's_vibrations_in_r²SCAN": {"charge": "0", "stretches_with_only_that_bond's_atoms_moving_per_cm": [{"bond": "O232–H233", "length_angstrom": 0.969, "with_H": {"harmonic": 3629, "anharmonic_fundamental": 3388}, "with_D": {"harmonic": 2642, "anharmonic_fundamental": 2514}}]}, "run_times": ["r²SCAN relaxation in our DFT code, 13 runs (230 to 232 atoms): 51 to 594 s each on 16 vCPUs (AMD EPYC, Intel Xeon).", "search of the defect's forms with the learned potential PET-MAD, 3 runs (230 to 232 atoms): 208 to 583 s each on 16 vCPUs (AMD EPYC, Intel Xeon).", "r²SCAN single point with a search for lower states in our DFT code, 5 runs (230 to 232 atoms): 155 to 1,405 s each on 16 vCPUs (AMD EPYC, Intel Xeon).", "r²SCAN rough single points on the proposed forms in our DFT code, 5 runs (230 to 232 atoms): 26 to 267 s each on 16 vCPUs (AMD EPYC, AMD EPYC 9755, Intel Xeon).", "HSE06 relaxation in our DFT code, 2 runs (231 to 232 atoms): 279 to 790 s each on 16 vCPUs (AMD EPYC, Intel Xeon).", "HSE06 single point with a search for lower states in our DFT code, 4 runs (230 to 231 atoms): 31 to 43 s each on one H200.", "HSE06 relaxation in our DFT code, 3 runs (230 atoms): 14 to 30 s each on one H200.", "HISS single point with a search for lower states in our DFT code, 4 runs (230 to 231 atoms): 48 to 75 s each on one H200.", "TASK single point with a search for lower states in our DFT code, 4 runs (230 to 231 atoms): 124 to 415 s each on 16 vCPUs (AMD EPYC, Intel Xeon).", "relaxations with a learned potential, and not DFT, 2 runs (232 atoms): 4 to 11 s each on one shared H100.", "HSE06 single point with a search for lower states in our DFT code (232 atoms): 600 s on 32 vCPUs (AMD EPYC).", "HISS single point with a search for lower states in our DFT code (232 atoms): 1,032 s on 32 vCPUs (AMD EPYC).", "r²SCAN displacements of hydrogen in our DFT code (232 atoms): 711 s on 16 vCPUs (Intel Xeon)."]}